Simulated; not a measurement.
{"formula": "TiRhIrZn", "space_group": "F-43m", "property": "surface energy and work function", "of": {"face": "(1 0 0)", "termination": "half a plane of RhIr, with TiZn at 1.52 Å beneath it as cut"}, "method": {"name": "r²SCAN on a slab", "program": "dft", "known_error": "In our r²SCAN tests, work functions were 0.2 eV too low on average and up to 0.7 (37 faces of 16 crystals), and five elements' mean surface energies within 21% of measurement; compounds' are untested."}, "notes": ["The surface stress is rough: in our test on one face of a metal, it went from 0.8 to 1.9 N/m with the mesh and the thickness.", "The cut leaves half of one plane on each side, and a face that ends in a whole plane can have very different values.", "The cut breaks 21.8 Rh–Ir (3.03 Å), 10.9 Ir–Zn (2.63 Å), 10.9 Rh–Zn (2.63 Å), 10.9 Ti–Ir (2.63 Å), 10.9 Ti–Rh (2.63 Å) and 10.9 Ti–Zn (3.03 Å) bonds per nm², for the two new faces together.", "The slab is bare and stoichiometric. A learned potential (PET-OMat) chose its cut and starting positions, from which r²SCAN relaxed it. A reconstruction may have been missed, and no other thickness was tried.", "The values leave out spin–orbit coupling."], "structure": {"cell": {"a": 6.064}, "sites": [["Ti", "4a", 0, 0, 0], ["Rh", "4c", 0.25, 0.25, 0.25], ["Ir", "4d", 0.75, 0.75, 0.75], ["Zn", "4b", 0.5, 0.5, 0.5]], "relaxed_in": "r²SCAN", "starting_structure": "a calculated one from the Open Quantum Materials Database", "slab": {"atoms": 40, "thickness_A": 15.2, "surface_cell": {"a": 6.06, "b": 6.06, "gamma": 90.0}}}, "values": {"surface_energy_J_per_m2": 2.72, "work_function_eV": 3.96, "tensile_surface_stress_averaged_over_directions_N_per_m": 2.5, "outer_atoms_move_out_from_slab_middle_A": {"Ir": -0.24, "Rh": -0.24}}, "ground_state": {"method": "r²SCAN", "program": "dft", "energy_above_hull_meV_per_atom": 0, "magnetic_order": "none"}, "notes_on_the_results": {"notes": ["Another cut of this face gives 2.84 J/m², as the mean of its two sides.", "Another cut of this face gives 2.83 J/m²."]}, "run_times": {"this_property": ["The learned potential PET-OMat, first guess at the structure, which DFT may not use (4 atoms): 9 s on 4 vCPUs (AMD EPYC).", "The learned potential PET-OMat, screening and relaxations of candidate slabs, 3 runs (at most 112 atoms): from 21 s (1 face) to 62 s (8 faces) on 16 vCPUs, summing to 1.9 min.", "r²SCAN relaxation in a fixed cell, 6 runs (cell with vacuum): from 25 s (16 atoms, 81 k-points, 5 steps) to 62 s (40 atoms, 36 k-points, 4 steps) on 16 vCPUs, summing to 4.8 min.", "r²SCAN single point, 6 runs: from 29 s (8 atoms, 1,976 k-points) to 75 s (32 atoms, 104 k-points, cell with vacuum) on 16 vCPUs, summing to 4.7 min.", "r²SCAN single point, 5 runs: from 53 s (16 atoms, 169 k-points, cell with vacuum) to 2.4 min (4 atoms, 3,627 k-points) on 4 vCPUs (Intel Xeon), summing to 7.8 min.", "Together these used 3.6 vCPU-hours.", "These runs were for 6 cuts of its faces together."]}}